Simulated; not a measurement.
{"film": "amorphous InGaZnO₄ (cooled at 270 K/ps)", "defect": "one added H", "method": "Plane-wave PAW DFT in VASP 6.6.1, with the potentials In_d, Ga_d_GW, Zn, O and H, at 450 eV, in a periodic amorphous cell of about 72 metal atoms, made self-consistent at the one k-point (¼, ¼, ¼). Each run begins with a rough one in PBEsol, which in a charged cell gives a BRMIX warning, as it starts from neutral atoms. Every run is a single point at a structure that r²SCAN relaxed in our DFT code, in a cell that a learned potential had quenched. A defect's structure is a minimum from a search about one site. It needn't be the lowest there, nor its charge the stable one. The cell has one defect for about 100 O, and a uniform background cancels any charge. Its O are matched to the perfect film's by the least movement, which also names any vacant site, and a distance from the defect is from the nearest of that site and its H. r²SCAN and LAK are meta-GGAs, and HSE06 is a screened hybrid. A shift is a core electron's binding energy, as XPS sees it, less its element's mean in the perfect cell. An initial-state shift has no hole, and is that of the depth of r²SCAN's 1s level, for the metals too. A shift with the hole comes from the cost in total energy of taking an electron from one atom's O 1s, In 3d, Ga 2p or Zn 2p shell and out of the cell, while the valence electrons relax, without spin, and the atoms and the other core electrons are held. That cost less the 1s level's depth is set against its mean over eight O, or two atoms of that metal, drawn at random from the perfect cell, and the difference is added to the initial-state shift. A defect's cell is aligned with the perfect one on the levels of the half of the atoms that lie furthest from the defect. The atoms described are any hydroxyl's O, the nearest metal to any H on metal and, where electrons are trapped, the nearby metal or pair of metals whose spheres gain most s electrons in r²SCAN. Beside an H, those must also match the metals that hold the electrons in our DFT code. If that leaves no O or no metal, the most changed one is added, which is that within 4 Å whose 1s level the defect moves most, up or down. In, Ga and Zn count as bonded to O within 2.65, 2.35 and 2.5 Å, and to H within 2.45, 2.2 and 2.25, and H to O within 1.3.", "film's_making": "The film is modelled by 8 cubic, periodic and stoichiometric cells of 168 atoms, with no surface and no hydrogen of their own. A learned potential cooled each from a melt, at 270 K/ps from 1,900 to 700 K, at no pressure. r²SCAN relaxed the cells to zero pressure, though a cube keeps a shear stress of about 1 GPa, and aged them: it put a vacancy (neutral, and +2) or a proton at each O, or a hydride beside each metal atom, relaxed, undid that and relaxed again, and kept any form that was over 0.04 eV lower with no O–O or metal–metal bond. A wider search can still find lower ones. A sputtered or ALD film isn't made so, and its structure may differ.", "known_errors": "An initial-state shift can have the wrong sign beside a defect: in our first 450 or so defects, r²SCAN's hole added 0.4 to 1.0 eV at a hydroxyl, and took 0.3 to 1.0 eV from a metal with trapped electrons, 0.2 ± 0.1 from a hydride's metal and 0.1 ± 0.2 from an O beside a vacancy. Beside a charged defect that was alone, with no free carriers, the shifts would be roughly 0.2 eV higher for each positive charge and lower for each negative one, which can be 100% of them, and that isn't added. The few drawn atoms leave the zero of the shifts with a hole unsure by about 0.04 eV, or 8% of a shift of 0.5 eV. In five defects' cells, a cutoff of 600 eV or four k-points moved r²SCAN's shifts by at most 0.01 eV, or 2% of their mean size. Between gases, such shifts were within about 5% of those of PySCF with all electrons, though each metal had only two or three gases. No larger cell was tried, and no second code has repeated a film.", "lab_check": "Against hydroxyls' measured O 1s shifts in eight crystalline hydroxides and oxyhydroxides, r²SCAN's were 14% (0.16 eV) off on average, mostly too small, which passes our bar of 25%. LAK's and HSE06's were 12% off. In amorphous InGaZnO₄, ZnGa₂O₄ and ZnAl₂O₄, seven separations of O 1s from a metal's line, less the same in that metal's own oxide, were 92% (0.23 eV) off in r²SCAN, which misses that bar, though the sources themselves scatter by 0.1 to 0.3 eV. The shifts of metal–metal bonds in GaSe and InSe had the right sign and were 33% too small, but are too few for a test. No shift at a vacancy or a hydride was checked.", "series": "XPS shifts: added H atoms in amorphous InGaZnO₄ (cooled at 270 K/ps)", "cell": {"name": "cell 5, site 145", "atoms_with_no_defect": "In24 Ga24 Zn24 O96", "side_Å": 12.91, "film's_density_g/cm³": 5.75}, "charge": "+1", "hydrogen_is": "a hydroxyl", "atoms_within_4_Å_of_the_defect_or_described_below,_by_their_numbers_in_this_cell,_xyz_in_Å": "H 168: 0.00 0.00 0.00; O 166: 0.78 -0.40 -0.44; O 111: -1.47 0.83 0.78; Zn 70: -0.28 2.17 0.45; Ga 46: -2.07 -0.93 0.70; O 139: -0.76 -1.73 1.67; O 119: -2.05 -0.95 -1.19; Zn 51: 0.58 -2.45 0.47; Zn 52: 0.56 -1.25 -2.31; In 6: 2.45 0.85 -0.74; O 127: 1.29 2.69 -0.43; O 96: -0.18 -2.92 -1.43; O 85: 2.39 -2.11 1.29; O 148: 2.49 -0.55 -2.43; O 145: 0.98 1.59 -3.20; Zn 69: -2.43 1.87 2.22; O 161: 3.35 1.32 1.18; O 94: -0.82 3.10 2.10; O 133: -0.68 -0.83 -3.74; Ga 30: -2.13 -2.80 -1.70", "about_this_form": ["A wider search in r²SCAN has since found a lower form at this site and charge."], "atoms": [{"line": "O 1s of atom 166", "is": "a hydroxyl's O", "neighbours_(and_how_many_O_each_metal_has)": "Zn at 2.06 Å (4 O), In at 2.11 Å (5 O), Zn at 2.26 Å (5 O); H at 0.978 Å", "from_the_defect_Å": 0.98, "in_the_perfect_film": "Zn at 2.01 Å (4 O), Zn at 2.03 Å (4 O), Zn at 2.03 Å (4 O), In at 2.06 Å (5 O)", "moved_from_there_Å": 0.29, "initial-state_shift_in_r²SCAN_eV": 0.66, "of_which_the_change_from_the_perfect_film_eV": 0.81, "shift_with_the_hole_eV": {"r²SCAN": 1.24, "LAK": 1.36, "HSE06": 1.26}}, {"line": "Zn 2p of atom 70", "is": "the most changed metal within 4 Å", "neighbours": "O at 1.83, 1.88 and 1.97 Å; nearest metal Zn at 2.80 Å", "from_the_defect_Å": 2.24, "in_the_perfect_film": "O at 1.89, 2.01, 2.06 and 2.22 Å; nearest metal Zn at 2.94 Å", "moved_from_there_Å": 0.69, "initial-state_shift_in_r²SCAN_eV": 1.36, "of_which_the_change_from_the_perfect_film_eV": 0.72, "shift_with_the_hole_eV": {"r²SCAN": 1.13, "LAK": 1.1, "HSE06": 1.16}}], "other_atoms_within_4_Å": {"columns": "the atom (and its neighbours), its distance from the defect in Å, its initial-state shift in r²SCAN, and the change in that from the perfect film, in eV", "rows": ["O 111 (GaZn2, was GaZn3) 1.86 -0.48 0.20", "Ga 46 (4 O, was 5 O) 2.38 -0.20 0.14", "O 139 (InGaZn) 2.52 -0.34 0.04", "O 119 (Ga3) 2.55 0.25 0.16", "Zn 51 (5 O, was 4 O) 2.56 -0.02 -0.09", "Zn 52 (4 O) 2.68 0.16 0.10", "In 6 (5 O) 2.69 0.49 0.43", "O 127 (InGaZn, was InGa2Zn) 3.01 0.98 0.31", "O 96 (GaZn3) 3.25 0.28 0.10", "O 85 (GaZn3) 3.44 -0.15 -0.30", "O 148 (In3Zn) 3.52 0.25 0.07", "O 145 (In2Ga) 3.71 0.45 0.15", "Zn 69 (4 O) 3.79 -0.36 0.04", "O 161 (InGa2) 3.79 -0.34 0.04", "O 94 (InZn3) 3.84 0.40 0.24", "O 133 (In2Zn) 3.89 0.00 0.02", "Ga 30 (5 O) 3.90 0.32 -0.06"]}, "initial-state_shifts_in_r²SCAN_of_the_cell's_95_O_other_than_a_hydroxyl's": {"mean_change_from_the_perfect_film_of_the_11_within_4_Å_eV": 0.09, "greatest_eV": {"here": 1.01, "at_the_same_sites_in_the_perfect_film": 0.98}, "number_over_+0.8_eV": {"here": 2, "at_the_same_sites_in_the_perfect_film": 1}}, "rough_addition_to_the_shifts_beside_the_defect_if_it_were_alone,_with_no_background_or_free_carriers,_as_a_point_charge_in_the_film's_calculated_static_permittivity_eV": 0.21, "mean_seconds_for_one_hole_on_16_vCPUs,_with_the_last_two_starting_from_r²SCAN's_orbitals": {"the start in PBEsol": 260, "r²SCAN": 450, "LAK": 476, "HSE06": 2789}, "run_times": ["r²SCAN ground state, with core levels and field gradients, in VASP, 2 runs (168 to 169 atoms): 610 to 704 s each on 16 vCPUs (AMD EPYC, Intel Xeon).", "single points with a core hole in r²SCAN, then LAK, then HSE06, in VASP, 2 runs (169 atoms): 3,873 to 4,081 s each on 16 vCPUs (AMD EPYC).", "LAK ground state, with core levels and field gradients, in VASP (169 atoms): 664 s on 16 vCPUs (Intel Xeon).", "HSE06 ground state, with core levels and field gradients, in VASP (169 atoms): 4,300 s on 16 vCPUs (AMD EPYC)."]}